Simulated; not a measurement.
{"formula": "TiNi2Cu2", "space_group": "Immm", "property": "electric field gradients and quadrupole couplings", "method": {"name": "r²SCAN", "program": "our DFT code", "known_error": "In our tests on 74 crystals, 83 quadrupole couplings of various elements lay typically 10% from the measured ones, and within 25% four times in five, though small ones can be far off."}, "notes": ["The gradients are for atoms at rest. Vzz is the tensor's principal value of largest size. A coupling is the size of eQVzz/h, for the isotope's tabulated quadrupole moment Q (Stone, IAEA, INDC(NDS)-0833, 2021).", "The gradient at Ni is less sure than the known error says. In our repeats of gradients over 0.3 × 10²¹ V/m² that passed our other checks, our DFT code's and VASP's sizes differed by over a quarter at 17 of 48 sites of Ni and 12 of 44 of Ir, against 4% of all others."], "caution": "Some of these results are doubtful; see the notes after them.", "structure": {"cell": {"a": 2.91, "b": 3.082, "c": 13.297}, "sites": [["Ti", "2a", 0, 0, 0], ["Ni", "4i", 0, 0, 0.3995], ["Cu", "4i", 0, 0, 0.2035]], "relaxed_in": "r²SCAN", "starting_structure": "a calculated one from the Alexandria database"}, "values": {"sites": {"Ti": {"Vzz_1e21_V_per_m2": -1.56, "asymmetry": 0.72, "isotope": "49Ti", "quadrupole_coupling_size_MHz": 9.32, "highest_NQR_line_MHz": 1.89}, "Ni": {"Vzz_1e21_V_per_m2": -5.16, "asymmetry": 0.07, "isotope": "61Ni", "quadrupole_coupling_size_MHz": 20.2, "highest_NQR_line_MHz": 10.1}, "Cu": {"Vzz_1e21_V_per_m2": 0.95, "asymmetry": 0.11, "Vzz_axis": "along c (along its bonds to Ni and Ti)", "isotope": "63Cu", "quadrupole_coupling_size_MHz": 5.06, "highest_NQR_line_MHz": 2.54}}}, "ground_state": {"method": "r²SCAN", "program": "our DFT code", "energy_above_hull_meV_per_atom": 82, "magnetic_order": "none"}, "notes_on_the_results": {"notes": ["By Löwdin's projections, Cu's d orbitals hold 9.77 electrons, and dxy + dx²−y² − (dxz + dyz)/2 − dz² is +0.04, with z along the axis of Vzz. These counts move charge from anions to cations, so they compare only between sites with like neighbours, and to about 0.03 electron. A positive imbalance makes Vzz more positive, but uneven p orbitals, which aren't counted, often outweigh it.", "At Ti and Ni, a coarser mesh of k-points may change the gradient by up to a quarter, or by 0.04 × 10²¹ V/m² where it is small."]}, "run_times": {"this_property": ["Our DFT code, r²SCAN single point with electric field gradients (5 atoms, 8,000 k-points): 23 s on 16 vCPUs (AMD EPYC).", "Our DFT code, r²SCAN single point with electric field gradients (5 atoms, 3,125 k-points): 36 s on 4 vCPUs (AMD EPYC).", "Our DFT code, r²SCAN single point (5 atoms, 1,600 k-points): 32 s on 4 vCPUs (AMD EPYC).", "Together these used 11 vCPU-minutes."]}}